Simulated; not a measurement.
{"formula": "LiSbF6", "space_group": "R-3", "property": "electric field gradients and quadrupole couplings", "method": {"name": "r²SCAN", "program": "dft", "known_error": "In our tests on 74 crystals, 83 quadrupole couplings of various elements lay typically 10% from the measured ones, and within 25% four times in five, though small ones can be far off."}, "notes": ["The gradients are for atoms at rest. Vzz is the tensor's principal value of largest size. A coupling is the size of eQVzz/h, for the isotope's tabulated quadrupole moment Q (Stone, IAEA, INDC(NDS)-0833, 2021).", "Spin–orbit coupling is left out, which can move the gradients at and beside Sb. In our tests it moved some heavy elements' by next to nothing, and Bi's in Bi₂Se₃ by over half.", "The remaining notes are on the crystal's structure and ground state.", "The gap of a halide in r²SCAN is typically 25 to 35% too narrow, by our tests."], "caution": "The crystal's structure or ground state is in some doubt; see the notes after the results.", "values": {"sites": {"Li": {"Vzz_1e21_V_per_m2": -0.014, "asymmetry": 0.0, "isotope": "7Li", "quadrupole_coupling_size_MHz": 0.014, "highest_NQR_line_MHz": 0.007}, "Sb": {"Vzz_1e21_V_per_m2": -0.48, "asymmetry": 0.0, "Vzz_axis": "along c", "isotope": "121Sb", "quadrupole_coupling_size_MHz": 6.35, "highest_NQR_line_MHz": 1.91}, "F": {"Vzz_1e21_V_per_m2": 16.1, "asymmetry": 0.06}}}, "structure": {"cell": {"a": 5.09, "c": 13.609}, "sites": [["Li", "3a", 0, 0, 0], ["Sb", "3b", 0, 0, 0.5], ["F", "18f", 0.0113, 0.3856, 0.2471]], "relaxed_in": "r²SCAN", "starting_structure": "a calculated one from the Materials Project"}, "ground_state": {"method": "r²SCAN", "program": "dft", "energy_above_hull_meV_per_atom": 0, "magnetic_order": "none"}, "notes_on_the_results": {"notes": ["By Löwdin's projections, Sb's p orbital along the axis of Vzz holds 0.48 electrons, and the two across it 0.48 each on average. These counts move charge from anions to cations, so they compare only between sites with like neighbours, and to about 0.03 electron. In our tests an imbalance of under 0.2 electron followed the gradient poorly.", "The remaining notes are on the crystal's structure and ground state.", "Learned potentials relaxed some other structures of this formula and put them higher, and DFT didn't calculate them, so one may still be lower."]}, "run_times": {"this_property": ["r²SCAN single point with electric field gradients (8 atoms, 432 k-points): 5 s on 4 vCPUs (AMD EPYC).", "r²SCAN single point (8 atoms, 432 k-points): 8 s on 4 vCPUs (AMD EPYC).", "Together these used 52 vCPU-seconds."]}}